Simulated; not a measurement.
{"material": "amorphous Si₃₆H₃₂N₃₂ at 2.284 g/cm³", "family": "covalent amorphous films", "design": {"base": "Si", "second": "H", "second_percent": 32, "third": "N", "third_percent": 32, "fourth": null, "fourth_percent": 0, "packing": 90}, "nominal_atomic_percent": {"H": 32.0, "N": 32.0, "Si": 36.0}, "method": "One cell of this glass, which learned potentials quenched from the melt and DFT then relaxed. One cell's values scatter about the glass's. Springs hindered gas molecules from forming while it was hot, and where there is Si they also hinder any O from bonding to C or H. The density is an input. So fast a quench leaves far more dangling bonds than a real film has, and the composition may really crystallise or unmix. VASP then calculated the cells in r²SCAN+rVV10 at one k-point, without spin. A cell counts as relaxed if no force is over 0.15 eV/Å. A learned potential proposes how the ions follow a strain or a field, and directions in which it slides are pinned. That can leave one cell's modulus a fifth too high. The moduli are Voigt's averages, an upper bound. Neighbours are counted within 0.4 Å of the sum of their covalent radii but not across four-membered rings, and their means are over the atoms other than hydrogen. The mean bond length averages each kind of bond's median, and leaves out bonds to hydrogen. The formation energy is from the elements' crystals and molecules, whose runs had their own cutoff and k-meshes, with no correction. The electrons' responses are plain r²SCAN's. The spectrum is of independent electrons on a finer mesh, with the empty bands raised by HSE06's shift. The index is at 633 nm, from ε∞ in a finite field, with that spectrum's dispersion. A defect's absorption can pull a cell's index below √ε∞.", "check_against_measurements": {"summary": "Against measurements on deposited films, at their measured densities, this method's mean error, and its root-mean-square error in a change, were: Young's modulus 15% high and 31% (9 cases, and 4 with no value); index 31% high and 76% (10 cases, and 7 with no value); dielectric constant κ 4% low and 23% (13 cases, and 1 with no value). Over amorphous materials of all sorts, they were 1% high and 2% for 50 bond lengths, and 1% high and 13% for 53 coordination numbers. The index did no better than predicting no change. No formation energy or thermal conductivity was compared.", "properties": {"Young's modulus": {"bar": "missed, with an error in a change of 31%, against a bar of 22% and 143% for predicting no change", "least_change_taken_as_resolved": "37%"}, "dielectric constant κ": {"bar": "missed, with an error in a change of 23%, against a bar of 15% and 40% for predicting no change", "least_change_taken_as_resolved": "27%"}, "mean bond length": {"bar": "missed, with an error in a change of 2.7% among films, against a bar of 2% and 22% for predicting no change", "least_change_taken_as_resolved": "4%"}, "mean coordination number": {"bar": "missed, with an error in a change of 13% (15% among films), against a bar of 10% and 69% for predicting no change", "least_change_taken_as_resolved": "17%"}}, "failed": {"refractive index": "an error in a change of 76%, against a bar of 3.5% and 18% for predicting no change"}}, "atoms_in_the_cell": {"H": 41, "N": 41, "Si": 47}, "density_g_per_cm3": 2.284, "youngs_modulus_gpa": 124.468, "mean_coordination": 3.557, "mean_bond_length_angstrom": 1.794, "formation_energy_ev_per_atom": -0.598, "pressure_gpa": 0.253, "bulk_modulus_gpa": 84.109, "shear_modulus_gpa": 49.654, "failures": [], "structure_from_the_learned_potential": {"cubic_cell_side_angstrom": 11.206, "positions_angstrom": {"H": [[4.48, 2.325, 10.585], [2.974, 8.59, 5.225], [2.813, 7.66, 10.557], [8.774, 6.781, 3.332], [10.979, 9.09, 5.672], [5.944, 10.051, 0.452], [3.128, 0.884, 8.811], [3.536, 1.718, 1.35], [10.023, 1.923, 2.667], [5.135, 7.7, 0.707], [0.718, 9.907, 3.793], [7.734, 11.139, 10.525], [4.799, 3.508, 1.551], [9.087, 10.197, 2.069], [10.366, 8.321, 1.764], [9.617, 2.491, 4.647], [3.677, 9.766, 0.209], [9.876, 0.559, 9.381], [9.434, 0.135, 4.336], [8.517, 0.97, 1.755], [5.54, 3.31, 8.46], [11.177, 4.735, 4.361], [8.015, 8.905, 3.917], [9.959, 1.606, 0.239], [7.038, 8.305, 10.236], [4.797, 5.651, 1.931], [6.98, 9.76, 8.38], [8.947, 4.553, 3.92], [2.938, 7.116, 1.519], [1.241, 9.197, 6.878], [5.443, 0.334, 9.821], [7.53, 1.304, 8.384], [10.246, 5.651, 2.193], [2.371, 7.702, 3.378], [10.596, 11.039, 1.067], [4.747, 8.299, 8.256], [10.002, 8.748, 3.588], [3.787, 9.132, 2.975], [3.297, 5.168, 3.388], [3.814, 4.056, 10.249], [11.004, 2.586, 9.751]], "N": [[6.367, 4.099, 10.817], [7.316, 2.781, 6.235], [2.96, 11.073, 4.515], [7.161, 5.316, 2.075], [2.373, 9.61, 9.127], [1.406, 0.705, 10.674], [7.582, 8.16, 1.58], [0.776, 0.331, 7.866], [9.738, 4.304, 6.539], [8.882, 7.081, 8.185], [8.357, 6.09, 10.778], [2.11, 5.425, 9.642], [8.744, 3.636, 1.25], [4.942, 5.792, 8.869], [5.358, 1.287, 4.953], [7.794, 4.528, 8.538], [0.553, 1.011, 5.113], [5.344, 4.199, 4.77], [5.295, 9.619, 5.066], [7.352, 11.083, 6.184], [0.917, 3.104, 7.231], [0.374, 6.693, 0.231], [1.124, 9.384, 0.495], [9.607, 8.55, 10.549], [10.621, 5.091, 9.073], [7.489, 5.556, 6.024], [2.92, 1.791, 6.462], [3.17, 2.583, 3.824], [5.113, 6.874, 6.14], [9.598, 1.166, 6.84], [0.354, 7.71, 8.855], [6.277, 7.012, 4.012], [9.784, 6.824, 5.433], [6.214, 1.414, 0.915], [1.486, 0.621, 2.321], [7.507, 8.376, 6.204], [2.66, 7.099, 7.378], [7.177, 2.605, 3.365], [2.892, 4.642, 5.886], [6.88, 10.946, 3.192], [9.528, 9.73, 7.82]], "Si": [[7.437, 6.872, 2.752], [8.43, 6.982, 6.504], [10.739, 8.063, 4.65], [8.055, 4.19, 6.872], [1.344, 0.016, 3.926], [4.206, 6.596, 0.999], [6.264, 11.01, 4.836], [7.88, 1.317, 6.953], [3.622, 4.165, 4.388], [3.704, 9.54, 4.394], [6.154, 4.473, 9.129], [7.886, 9.586, 2.631], [1.319, 6.816, 3.875], [1.808, 5.987, 6.237], [2.652, 3.4, 7.034], [2.522, 3.734, 9.288], [7.684, 4.815, 0.487], [8.105, 7.834, 11.128], [3.758, 5.655, 10.15], [1.696, 8.423, 8.016], [0.842, 11.061, 0.878], [11.197, 4.542, 7.451], [5.989, 5.74, 5.19], [10.966, 8.302, 0.437], [4.389, 6.996, 7.665], [1.069, 2.427, 10.482], [2.545, 9.093, 10.76], [0.581, 6.203, 9.788], [7.992, 3.968, 2.746], [10.269, 0.112, 8.038], [8.946, 5.66, 9.177], [0.457, 5.808, 1.755], [0.991, 3.582, 1.31], [10.1, 2.574, 1.341], [6.032, 8.122, 5.342], [6.273, 2.737, 4.844], [2.462, 2.097, 2.284], [6.331, 0.091, 10.974], [5.412, 2.839, 0.392], [3.645, 1.347, 4.971], [7.846, 9.738, 7.185], [9.919, 8.346, 8.823], [1.947, 0.072, 9.117], [1.202, 1.475, 6.653], [9.979, 5.176, 5.086], [10.054, 1.192, 5.156], [7.191, 1.195, 2.312]]}}, "structure_relaxed_by_dft": {"cubic_cell_side_angstrom": 11.206, "positions_angstrom": {"H": [[4.521, 2.351, 10.644], [2.991, 8.558, 5.195], [2.939, 7.673, 10.592], [8.873, 6.92, 3.18], [10.987, 8.861, 5.766], [5.848, 10.088, 0.425], [3.151, 0.924, 8.837], [3.583, 1.658, 1.401], [10.169, 1.907, 2.75], [5.159, 7.591, 0.743], [0.688, 9.894, 3.843], [7.833, 10.997, 10.667], [4.871, 3.467, 1.6], [9.134, 10.239, 2.062], [10.412, 8.3, 1.767], [9.473, 2.335, 4.604], [3.701, 9.817, 0.228], [9.887, 0.559, 9.433], [9.514, 11.146, 4.417], [8.61, 1.024, 1.819], [5.58, 3.281, 8.498], [11.185, 4.798, 4.336], [8.017, 8.914, 3.867], [10.025, 1.657, 0.339], [7.064, 8.277, 10.157], [4.817, 5.463, 1.894], [6.983, 9.781, 8.388], [7.214, 4.814, 4.202], [2.955, 6.982, 1.537], [1.296, 9.273, 6.852], [5.652, 0.42, 9.77], [7.518, 1.297, 8.414], [10.267, 5.665, 2.094], [2.272, 7.78, 3.359], [10.591, 11.011, 1.057], [4.798, 8.277, 8.16], [9.99, 8.824, 3.665], [3.752, 9.149, 2.941], [3.216, 5.151, 3.381], [3.825, 4.004, 10.197], [11.009, 2.629, 9.761]], "N": [[6.424, 4.113, 10.84], [7.289, 2.786, 6.245], [2.951, 11.061, 4.537], [7.223, 5.421, 2.02], [2.391, 9.63, 9.131], [1.404, 0.723, 10.688], [7.584, 8.245, 1.512], [0.773, 0.372, 7.898], [9.722, 4.279, 6.419], [8.914, 7.084, 8.179], [8.414, 6.088, 10.766], [2.133, 5.419, 9.566], [8.786, 3.683, 1.403], [4.966, 5.772, 8.822], [5.356, 1.278, 4.934], [7.879, 4.459, 8.581], [0.531, 1.011, 5.136], [5.225, 4.141, 4.86], [5.316, 9.614, 5.016], [7.349, 11.094, 6.182], [0.92, 3.146, 7.243], [0.434, 6.696, 0.178], [1.156, 9.383, 0.472], [9.642, 8.544, 10.529], [10.659, 5.115, 8.998], [7.366, 5.586, 6.264], [2.911, 1.806, 6.47], [3.123, 2.563, 3.85], [5.087, 6.838, 6.011], [9.58, 1.167, 6.869], [0.387, 7.74, 8.816], [6.367, 7.037, 3.982], [9.646, 6.695, 5.331], [6.326, 1.43, 0.903], [1.476, 0.612, 2.339], [7.504, 8.377, 6.212], [2.67, 7.119, 7.343], [7.2, 2.667, 3.378], [2.83, 4.648, 5.896], [6.936, 10.998, 3.178], [9.531, 9.748, 7.823]], "Si": [[7.492, 6.947, 2.693], [8.4, 6.946, 6.511], [10.629, 7.951, 4.659], [8.071, 4.183, 6.879], [1.328, 0.007, 3.955], [4.233, 6.466, 1.007], [6.281, 11.019, 4.809], [7.851, 1.335, 6.973], [3.563, 4.158, 4.408], [3.714, 9.533, 4.378], [6.22, 4.452, 9.141], [7.911, 9.634, 2.593], [1.264, 6.823, 3.848], [1.777, 6.01, 6.199], [2.66, 3.409, 7.044], [2.522, 3.722, 9.286], [7.774, 4.81, 0.542], [8.124, 7.839, 11.087], [3.772, 5.655, 10.082], [1.733, 8.461, 7.986], [0.844, 11.052, 0.889], [11.152, 4.586, 7.331], [6.085, 5.66, 5.089], [10.994, 8.296, 0.419], [4.42, 6.972, 7.559], [1.056, 2.445, 10.52], [2.597, 9.109, 10.763], [0.613, 6.217, 9.722], [8.057, 4.193, 3.025], [10.258, 0.13, 8.07], [8.982, 5.652, 9.172], [0.489, 5.808, 1.713], [1.049, 3.591, 1.327], [10.112, 2.621, 1.46], [6.044, 8.1, 5.307], [6.26, 2.757, 4.822], [2.487, 2.073, 2.3], [6.413, 0.093, 10.996], [5.502, 2.847, 0.42], [3.65, 1.339, 4.986], [7.835, 9.737, 7.181], [9.937, 8.351, 8.799], [1.964, 0.099, 9.123], [1.184, 1.508, 6.656], [9.758, 5.01, 4.781], [10.019, 1.106, 5.179], [7.273, 1.293, 2.342]]}}, "run_times": ["melt and quenches on learned NEPs in LAMMPS, and an anneal on PET-MAD-S 1.6, 6 runs (128 to 129 atoms): 7,130 to 8,171 s each on 4 vCPUs (AMD EPYC).", "r²SCAN+rVV10 relaxation in VASP, 6 runs (128 to 129 atoms): 760 to 2,129 s each on 16 vCPUs (AMD EPYC, Intel Xeon).", "r²SCAN response to a field in VASP, 4 runs (128 atoms): 814 to 1,475 s each on 16 vCPUs (AMD EPYC).", "r²SCAN+rVV10 force constants in VASP, 4 runs (128 atoms): 563 to 877 s each on 16 vCPUs (AMD EPYC, Intel Xeon).", "r²SCAN+rVV10 elastic constants in VASP, 6 runs (128 to 129 atoms): 1,224 to 1,496 s each on 16 vCPUs (AMD EPYC).", "HSE06 levels in VASP, 4 runs (128 atoms): 117 to 167 s each on 16 vCPUs (AMD EPYC).", "r²SCAN optical spectrum in VASP, 4 runs (128 atoms): 359 to 694 s each on 16 vCPUs (AMD EPYC, Intel Xeon)."]}